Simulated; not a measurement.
{"formula": "MnSc2SnO6", "space_group": "R3", "property": "dielectric response", "method": {"name": "r²SCAN+U (U = 1.7 eV on Mn) finite displacements for the vibrations and the Born charges, by forces and Berry phases, and HSE06 perturbation theory for the electronic permittivity, at 0 K, in its magnetic order and averaged over that order's domains", "program": "dft", "known_error": "In our tests of this method on magnetic insulators in which HSE06 gave a value, most of them with a U, the electronic permittivity was typically 5% from the measured one (12 crystals, whose mean errors reached 10%), and the static one typically 7% (15, many measured at room temperature, whose mean errors reached 21%)."}, "notes": ["Perturbation theory here doesn't take r²SCAN with spin, so the electronic permittivity is HSE06's, on the same structure.", "The indices and the reflectance, at normal incidence, hold well below the gap and above the vibrations, and the polarisability is by Clausius and Mossotti's relation. A single permittivity is a mean over directions, and the single index and the reflectance follow from the mean electronic permittivity. The principal indices are listed lowest first, and the birefringence is their spread.", "Tensors have x along a and y in the plane of a and b, and a Born tensor is that of the atom at its site's listed position, with a row for each direction of the field. An element's sites are numbered in the structure's order.", "The listed frequencies are harmonic, at Γ and transverse, with each degenerate set given once. Stability away from Γ wasn't calculated.", "The static permittivity is for a cell that keeps its shape, so it leaves out any part from a piezoelectric strain.", "The values leave out spin–orbit coupling.", "The remaining notes are on the crystal's structure and ground state.", "In our tests on oxides of divalent Mn or Ni, the gap in r²SCAN with a U was mostly too narrow, by up to 1.8 eV.", "r²SCAN+U can choose the wrong magnetic order, or give one to a crystal that really has none."], "structure": {"cell": {"a": 5.352, "c": 14.373}, "sites": [["Mn", "3a", 0, 0, 0], ["Sc", "3a", 0, 0, 0.2164], ["Sc", "3a", 0, 0, 0.7188], ["Sn", "3a", 0, 0, 0.5111], ["O", "9b", 0.0044, 0.3122, 0.1152], ["O", "9b", 0.0486, 0.6811, 0.2781]], "relaxed_in": "r²SCAN+U (U = 1.7 eV on Mn)", "starting_structure": "a calculated one from the Alexandria database"}, "values": {"static_permittivity": 15.3, "electronic_permittivity": 4.02, "ionic_permittivity": 11.2, "refractive_index": 2.01, "principal_refractive_indices": [1.974, 2.022, 2.022], "birefringence": 0.049, "reflectance_below_the_gap": 0.112, "electronic_polarisability_Å3_per_formula_unit": 14.2, "static_permittivity_tensor": [[14.6, 0, 0], [0, 14.6, 0], [0, 0, 16.7]], "electronic_permittivity_tensor": [[4.09, 0, 0], [0, 4.09, 0], [0, 0, 3.9]], "born_charges_e": [{"site": "Mn", "mean": 2.41, "tensor": [[2.46, 0.07, 0], [-0.07, 2.46, 0], [0, 0, 2.3]]}, {"site": "Sc1", "mean": 3.86, "tensor": [[4.12, -0.15, 0], [0.15, 4.12, 0], [0, 0, 3.34]]}, {"site": "Sc2", "mean": 3.98, "tensor": [[3.92, -0.03, 0], [0.03, 3.92, 0], [0, 0, 4.09]]}, {"site": "Sn", "mean": 4.03, "tensor": [[4.09, 0.07, 0], [-0.07, 4.09, 0], [0, 0, 3.92]]}, {"site": "O1", "mean": -2.38, "tensor": [[-2.53, 0.08, -0.66], [0.01, -2.36, -0.11], [-0.8, -0.18, -2.25]]}, {"site": "O2", "mean": -2.38, "tensor": [[-2.62, 0.3, -0.22], [0.34, -2.22, 0.49], [-0.19, 0.53, -2.3]]}], "infrared_active_frequencies_cm-1": [150, 198, 215, 238, 268, 282, 301, 330, 351, 376, 412, 423, 436, 494, 500, 573, 591, 644], "permittivity_that_each_adds": [0.5, 0.42, 0.23, 0.02, 0.37, 2.63, 1.65, 1.8, 0.08, 0.0, 0.1, 2.22, 0.59, 0.3, 0.19, 0.09, 0.02, 0.0], "other_optical_frequencies_cm-1": [], "highest_polar_longitudinal_frequency_cm-1": 707}, "ground_state": {"method": "r²SCAN+U", "program": "dft", "energy_above_hull_meV_per_atom": 35, "magnetic_order": "antiferromagnetic"}, "notes_on_the_results": {"notes": ["Of the 11.2 that the ions add to the mean permittivity, 2.63 comes from the vibration at 282 cm⁻¹ (kinetic energy 54% O and 46% Sc), 2.22 from that at 423 cm⁻¹ (85% O and 12% Sc) and 1.80 from that at 330 cm⁻¹ (63% O, 24% Sc and 12% Sn). The lowest vibration that adds 0.1 or more is at 150 cm⁻¹ (64% Mn, 18% Sn and 14% Sc), and adds 0.50. The polar vibrations' mean frequency, weighted by what each adds and taken over inverse squares, is 293 cm⁻¹.", "The lowest optical vibration's kinetic energy is 64% Mn, 18% Sn and 14% Sc, and the highest one's 99% O.", "For comparison, the crystal was relaxed again and calculated wholly in PBEsol, with a U of 3.9 eV on Mn. Its volume there is 0.5% smaller. Its gap on the k-mesh is then 2.42 eV. That gives a mean electronic permittivity of 4.72 and a static one of 16.7, with the lowest vibration at 146 cm⁻¹. That relaxation, and any run in PBEsol with phonons or Berry phases, count in this record's times, but not in its values."]}, "run_times": {"this_property": ["r²SCAN+U finite-difference Γ-point phonons with their ground state (20 atoms, 64 k-points, spin-polarised): 44 min on 16 vCPUs (Intel Xeon).", "r²SCAN+U single point with Berry-phase polarisation, 61 runs (20 atoms, 120 k-points, spin-polarised): 18 to 89 s each on 16 vCPUs, summing to 48 min.", "HSE06 single point (20 atoms, 18 k-points, spin-polarised): 52 s on 16 vCPUs (Intel Xeon).", "HSE06 DFPT permittivity and Born charges with their ground state (20 atoms, 18 k-points, further k-points of its own for the field's response, spin-polarised): 10 min on 32 vCPUs (Intel Xeon).", "PBEsol+U single point (20 atoms, 36 k-points, spin-polarised): 31 s on 4 vCPUs (AMD EPYC).", "PBEsol+U single point (20 atoms, 168 k-points, spin-polarised): 21 s on 16 vCPUs (AMD EPYC).", "PBEsol+U relaxation (20 atoms, 36 k-points, spin-polarised, 6 steps): 14 s on 16 vCPUs (AMD EPYC).", "PBEsol+U single point with band energies, 2 runs (20 atoms, 168 k-points, spin-polarised): 17 s (bands at 7 k-points) and 49 s (bands at 144 k-points) on 16 vCPUs (AMD EPYC).", "PBEsol+U DFPT Γ-point phonons, permittivity and Born charges with their ground state (20 atoms, 64 k-points, further k-points of its own for the field's response, spin-polarised): 3.5 min on 16 vCPUs (Intel Xeon).", "Together these used 32 vCPU-hours."]}}